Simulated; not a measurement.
{"formula": "La2Ir3CuSb4", "space_group": "P-4m2", "property": "relaxed structure and formation energy", "method": {"name": "r²SCAN", "program": "our DFT code", "known_error": "On compounds other than oxides and halides in our tests, it missed measured formation enthalpies by 0.06 eV per atom and volumes by 1.6% on average. Its competing phases and elements may have used any of our builds. Put on one zero, their energies agreed within 0.13 meV per atom in nine of ten, but about one magnetic run in fifty ended in another state."}, "notes": ["A learned potential took the relaxation's first steps, and DFT finished it. No distortion of lower symmetry was looked for, except any that an order of spins or orbitals brings, so the crystal may be unstable against one.", "The values with spin–orbit coupling rest on a further run, with no atom moved. All the others leave it out. In our tests on six compounds, our DFT code and VASP differed by 0.01 eV per atom on average in the coupling's effect on the formation energy.", "The hull is built from a list of measured and predicted phases of these elements, in the same method. Most of those were relaxed by a learned potential and then loosely by DFT, which in a few left the potential's cell as it was.", "In our tests the cohesive energies of 22 transition metals missed by 0.4 eV per atom on average, and a compound carries its elements' errors in proportion.", "The states at the Fermi level are averaged over about 0.1 eV.", "A label such as Ir1 counts that element's sites, in the structure's order.", "The formation energy is relative to double hcp La, fcc Ir, fcc Cu and rhombohedral Sb.", "Our list of phases has no other structure of this formula, so none was compared."], "values": {"formation_energy_eV_per_atom": -0.735, "energy_above_hull_meV_per_atom": 39, "cohesive_energy_eV_per_atom": 5.07, "band_gap_eV": 0.0, "states_at_fermi_level_per_eV_per_atom": 0.42, "unenhanced_sommerfeld_coefficient_mJ_per_K2_per_mol_of_atoms": 1.0, "density_g_per_cm3": 10.62, "volume_Å3_per_atom": 21.96, "magnetic_order": "none", "formation_energy_with_spin_orbit_eV_per_atom": -0.721, "band_gap_with_spin_orbit_eV": 0.0, "states_at_fermi_level_with_spin_orbit_per_eV_per_atom": 0.45, "dimensions_of_bonding": 3, "is_polar": false, "nearest_neighbours_Å": {"Ir–Sb": 2.61, "Cu–Sb": 2.66, "La–Ir": 3.42}, "neighbours": {"La": "6 Ir (2 at 3.42 and 4 at 3.55 Å), 2 Cu at 3.42 Å and 8 Sb (4 at 3.46 and 4 at 3.52 Å) [1 more Sb at 3.87 Å]", "Ir1": "4 Sb at 2.66 Å, 4 Cu at 3.25 Å and 4 La at 3.42 Å", "Ir2": "5 Sb at 2.61 Å and 4 La at 3.55 Å", "Cu": "4 Sb at 2.66 Å, 4 Ir at 3.25 Å and 4 La at 3.42 Å", "Sb1 and Sb2": "4 Ir at 2.61 Å, 4 Sb at 3.25 Å and 4 La at 3.52 Å", "Sb3": "3 Ir (1 at 2.61 and 2 at 2.66 Å), 2 Cu at 2.66 Å and 4 La at 3.46 Å [1 more La at 3.87 Å]"}, "lowest_mixture_of_other_formulas": [{"formula": "La2Ir3Sb4", "space_group": "Pnma", "share_of_atoms": 0.9, "formation_energy_eV_per_atom": -0.86, "structure_is_from": "the Materials Project"}, {"formula": "Cu", "share_of_atoms": 0.1}], "energy_above_that_mixture_meV_per_atom": 39}, "structure": {"cell": {"a": 4.599, "c": 10.384}, "sites": [["La", "2g", 0, 0.5, 0.2438], ["Ir", "1a", 0, 0, 0], ["Ir", "2g", 0, 0.5, 0.6199], ["Cu", "1b", 0.5, 0.5, 0], ["Sb", "1c", 0.5, 0.5, 0.5], ["Sb", "1d", 0, 0, 0.5], ["Sb", "2g", 0, 0.5, 0.8713]], "relaxed_in": "r²SCAN", "before_relaxation": {"source": "a calculated one from the Alexandria database", "space_group": "P-4m2", "cell": {"a": 4.632, "c": 10.409}, "sites": [["La", "2g", 0, 0.5, 0.2426], ["Ir", "1a", 0, 0, 0], ["Ir", "2g", 0, 0.5, 0.6211], ["Cu", "1b", 0.5, 0.5, 0], ["Sb", "1c", 0.5, 0.5, 0.5], ["Sb", "1d", 0, 0, 0.5], ["Sb", "2g", 0, 0.5, 0.8718]]}}, "notes_on_the_results": {"notes": ["No lower state came from starting with parallel or opposed spins."]}, "run_times": {"relaxation_and_ground_state": ["The learned potential PET-MAD, first guess at the structure, which DFT may not use (10 atoms): 13 s on 4 vCPUs (AMD EPYC).", "Our DFT code, r²SCAN single point, 8 runs: from 17 s (10 atoms, 144 k-points, light settings) to 63 s (20 atoms, 72 k-points, spin-polarised, light settings) on 4 vCPUs (AMD EPYC), summing to 4.5 min.", "Our DFT code, r²SCAN single point (20 atoms, 72 k-points, spin-polarised, light settings): 32 s on 16 vCPUs (AMD EPYC).", "Our DFT code, r²SCAN relaxation (10 atoms, 192 k-points, 5 steps): 12 s on 16 vCPUs (AMD EPYC).", "Our DFT code, r²SCAN single point with band energies (10 atoms, 196 k-points, bands at 121 k-points): 15 s on 16 vCPUs (AMD EPYC).", "Our DFT code, r²SCAN single point with density of states (10 atoms, 147 k-points, 1,176-point k-mesh for the density of states): 12 s on 16 vCPUs (AMD EPYC).", "Our DFT code, r²SCAN+SOC single point with density of states (10 atoms, 147 k-points, 1,176-point k-mesh for the density of states): 46 s on 16 vCPUs (AMD EPYC).", "Together these used 50 vCPU-minutes."]}}